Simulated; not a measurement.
{"formula": "ScAlB3", "space_group": "Cmcm", "property": "plasma frequency and Fermi velocity", "method": {"name": "r²SCAN", "program": "The DFT code and BoltzTraP2 26.3.1", "known_error": "In our tests on 28 metals, its plasma frequencies missed the measured ones by 13% in the median and were mostly too high, most of all in the magnets Fe and FeSn, at 1.7 and 2.6 times the measured."}, "notes": ["BoltzTraP2 interpolated the bands from 362 irreducible k-points. The sums over the Fermi surface are at 300 K, without spin–orbit coupling. The plasma frequency is Drude's, unscreened. All electrons are taken to have one mean free path λ, which isn't calculated. Correlations that make electrons heavier are left out."], "structure": {"cell": {"a": 3.471, "b": 18.224, "c": 3.129}, "sites": [["Sc", "4c", 0, 0.0744, 0.25], ["Al", "4c", 0, 0.7953, 0.25], ["B", "4c", 0, 0.3765, 0.25], ["B", "4c", 0, 0.4758, 0.25], ["B", "4c", 0, 0.6749, 0.25]], "relaxed_in": "r²SCAN", "starting_structure": "a calculated one from the Alexandria database"}, "values": {"plasma_frequency_eV": 4.72, "rms_fermi_velocity_1e5_m_per_s": 6.31, "resistivity_times_mean_free_path_1e-16_ohm_m2": 15.3, "lowest_plasma_frequency_eV": 2.81, "highest_plasma_frequency_eV": 5.64, "resistivity_times_mean_free_path_along_best_axis_1e-16_ohm_m2": 11.5, "resistivity_times_mean_free_path_along_worst_axis_1e-16_ohm_m2": 32.2}, "ground_state": {"method": "r²SCAN", "program": "dft", "energy_above_hull_meV_per_atom": 30, "magnetic_order": "none"}, "notes_on_the_results": {"notes": ["The plasma frequency is 5.64 eV along c, 5.22 along a and 2.81 along b, with a root mean square of 4.72. On their own k-mesh, these sums have 0.21 states per eV and atom at the Fermi level.", "The resistivity times λ is 11.5 × 10⁻¹⁶ Ω m² along c, 12.9 along a and 32.2 along b, with a harmonic mean of 15.3."]}, "run_times": {"this_property": ["r²SCAN single point with band energies, 3 runs (10 atoms, 528 k-points): from 6 s (bands at 144 k-points) to 7 s (bands at 320 k-points) on 16 vCPUs (AMD EPYC), summing to 20 s.", "BoltzTraP2, band interpolation and Boltzmann transport, 2 runs (10 atoms, 4 bands): 4 s (144 irreducible k-points) and 5 s (362 irreducible k-points) on 4 vCPUs (AMD EPYC).", "Together these used 5.9 vCPU-minutes."]}}